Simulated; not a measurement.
{"formula": "WMoS4", "space_group": "P-6m2", "property": "Seebeck coefficient against doping and temperature", "of": {"carriers": "electrons"}, "method": {"name": "Boltzmann equation at a constant relaxation time, on r²SCAN's bands with spin–orbit coupling and without rVV10", "program": "The DFT code and BoltzTraP2 26.3.1", "known_error": "In our tests on 18 doped crystals with gaps under 1 eV in r²SCAN, it missed 76 measured coefficients by 24 μV/K in the median, and nine in ten by under 100."}, "notes": ["BoltzTraP2 interpolated the bands from 141 k-points that symmetry leaves distinct, and misses further points near the edges by about 2 meV.", "Each mass is that of one parabolic band with as many electrons and the same conductivity or Seebeck coefficient. Those are of the electrons alone, and count the undoped crystal's own among them.", "The values without an axis are for grains of all orientations side by side.", "While one sign of carrier conducts, the coefficient depends on how the relaxation time changes with energy, and not on its length. The second set of values has scattering in proportion to the density of states, which in doped crystals missed measurements by more, nearly always falling short, and sometimes had the wrong sign.", "The highest power factor is sought among the dopings of 10¹⁷ to 10²¹ per cm³ that give the coefficient the carriers' own sign, and leave the Fermi level within 0.5 eV of the gap.", "Doping only moves the Fermi level in the static crystal's bands, which is crude at 10²¹ per cm³. Phonon drag and polarons are left out, and whether the crystal can be so doped or so heated isn't calculated."], "caution": "Some of these results are doubtful; see the notes after them.", "structure": {"cell": {"a": 3.171, "c": 12.464}, "sites": [["W", "1a", 0, 0, 0], ["Mo", "1d", "1/3", "2/3", 0.5], ["S", "2g", 0, 0, 0.3751], ["S", "2h", "1/3", "2/3", 0.1253]], "relaxed_in": "r²SCAN+rVV10", "starting_structure": "a calculated one from the Alexandria database"}, "values": {"net_doping_per_cm3": [1e+18, 1e+19, 1e+20, 1e+21], "seebeck_coefficient_microvolt_per_K": {"300 K": [-584, -386, -200, -72], "600 K": [-687, -489, -295, -125], "900 K": [-571, -540, -346, -161]}, "seebeck_coefficient_with_scattering_by_density_of_states_microvolt_per_K": {"300 K": [-532, -334, -144, -37], "600 K": [-618, -421, -228, -71], "900 K": [-108, -464, -280, -102]}, "seebeck_coefficient_by_axis_microvolt_per_K": {"a": {"300 K": [-575, -378, -191, -67], "600 K": [-676, -479, -285, -119], "900 K": [-573, -533, -339, -157]}, "c": {"300 K": [-746, -545, -322, -96], "600 K": [-761, -562, -360, -148], "900 K": [-563, -579, -382, -177]}}, "conductivity_over_relaxation_time_1e18_per_ohm_m_s": {"300 K": [0.04, 0.4, 3.9, 35], "600 K": [0.036, 0.36, 3.6, 33], "900 K": [0.041, 0.32, 3.2, 29]}, "conductivity_over_relaxation_time_by_axis_1e18_per_ohm_m_s": {"a": {"300 K": [0.057, 0.56, 5.4, 43], "600 K": [0.048, 0.48, 4.7, 40], "900 K": [0.051, 0.41, 4.0, 35]}, "c": {"300 K": [0.0058, 0.06, 0.82, 19], "600 K": [0.013, 0.14, 1.4, 18], "900 K": [0.02, 0.15, 1.6, 17]}}, "undoped_seebeck_coefficient_microvolt_per_K": {"600 K": -72, "900 K": -51}, "undoped_seebeck_coefficient_with_scattering_by_density_of_states_microvolt_per_K": {"600 K": 589, "900 K": 428}, "undoped_seebeck_coefficient_by_axis_microvolt_per_K": {"a": {"600 K": -143, "900 K": -68}, "c": {"600 K": 239, "900 K": 19}}, "undoped_conductivity_over_relaxation_time_1e18_per_ohm_m_s": {"600 K": 0.00059, "900 K": 0.025}, "undoped_conductivity_over_relaxation_time_by_axis_1e18_per_ohm_m_s": {"a": {"600 K": 0.00073, "900 K": 0.03}, "c": {"600 K": 0.00033, "900 K": 0.014}}, "undoped_carriers_of_each_sign_per_cm3": {"600 K": 8100000000000000.0, "900 K": 3.7e+17}, "fermi_level_above_the_conduction_band_bottom_eV": {"300 K": [-0.12, -0.05, 0.02, 0.15], "600 K": [-0.29, -0.17, -0.04, 0.13], "900 K": [-0.47, -0.3, -0.12, 0.09]}, "conductivity_mass_in_electron_masses": {"300 K": [0.71, 0.71, 0.72, 0.8], "600 K": [0.77, 0.77, 0.78, 0.86], "900 K": [0.88, 0.88, 0.89, 0.98]}, "seebeck_mass_in_electron_masses": {"300 K": [2.0, 2.0, 2.1, 2.5], "600 K": [2.2, 2.2, 2.3, 2.4], "900 K": [2.3, 2.3, 2.3, 2.3]}, "highest_power_factor_over_relaxation_time_1e10_W_per_m_K2_s": {"300 K": 20, "600 K": 52, "900 K": 75}, "doping_at_that_power_factor_per_cm3": {"300 K": 5e+20, "600 K": 7e+20, "900 K": 9e+20}, "seebeck_coefficient_at_that_power_factor_microvolt_per_K": {"300 K": -103, "600 K": -145, "900 K": -167}, "gap_of_these_bands_eV": 0.98}, "ground_state": {"method": "r²SCAN+rVV10", "program": "dft", "energy_above_hull_meV_per_atom": 0, "magnetic_order": "none"}, "notes_on_the_results": {"notes": ["The undoped crystal's own electrons and holes change the coefficient by 10 μV/K or more up to 10¹⁸ per cm³ at 900 K, and the second set's often at heavier doping and lower temperature too. Those values hang on the gap, and on giving electrons and holes the same relaxation time. r²SCAN usually makes a gap too narrow. HSE06 gives these bands a gap of 1.34 eV.", "The bands have a gap of 0.98 eV, against a gap of 1.00 eV without spin–orbit coupling.", "Within 0.3 eV of their bottom, the conduction bands have minima at K (2 valleys), at a point near k = (0.17, 0.17, 0) (6 valleys, with one spin, 0.04 eV higher) and at a point near k = (0.17, 0.17, 0) (6 valleys, with one spin, 0.07 eV higher). Here k is in the reciprocal axes of the conventional cell. Valleys with a barrier of under 15 meV between them count as one. Where the coupling parts the spins, a valley that is named for a point may lie beside it.", "The undoped values hang on the gap, and the coefficient above all on the assumption that electrons and holes have the same relaxation time. At 600 and 900 K the two sets disagree even in its sign, so the bands alone don't settle it. At 600 K they hold only for a perfect crystal, since a real one's defects can outnumber so few carriers. At 300 K the gap is too wide for the sums to give them.", "The remaining notes are on the crystal's structure and ground state.", "The crystal's relaxation began in space group P3m1 with 6 atoms in the primitive cell, and ended within 0.03 Å of the higher symmetry of space group P-6m2.", "At its size, the gap in r²SCAN+rVV10 is typically 20 to 40% too narrow, by our tests, and can be under half the real one."]}, "run_times": {"this_property": ["r²SCAN single point, 2 runs (6 atoms): 5 s (98 k-points) and 8 s (432 k-points) on 4 vCPUs (AMD EPYC).", "r²SCAN single point with band energies, 2 runs (6 atoms, 225 k-points): 5 s (bands at 17 k-points) and 13 s (bands at 179 k-points) on 4 vCPUs (AMD EPYC).", "r²SCAN+SOC single point with band energies, 2 runs (6 atoms, 225 k-points): 10 s (bands at 116 k-points) and 11 s (bands at 50 k-points) on 16 vCPUs (AMD EPYC).", "r²SCAN+SOC single point with band energies (6 atoms, 225 k-points, bands at 15 k-points): 14 s on 4 vCPUs (AMD EPYC).", "BoltzTraP2, band interpolation and Boltzmann transport (6 atoms, 12 bands, 141 irreducible k-points): 7 s on 4 vCPUs (AMD EPYC).", "BoltzTraP2, band interpolation and search for valleys (6 atoms, 12 bands, 141 irreducible k-points): 3 s on 4 vCPUs (AMD EPYC).", "Together these used 9.3 vCPU-minutes."]}}